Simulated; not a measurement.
{"formula": "Rb2HgSe", "space_group": "Fm-3m", "property": "orbital make-up of the electronic states", "method": {"name": "r²SCAN+rVV10, with Löwdin's projections of the states", "program": "our DFT code", "known_error": "In our tests on 61 crystals, our DFT code and VASP agreed within 0.05 eV on a centre and 1 point on a share nine times in ten, but another choice of orbitals often changes a share by 10 to 60% of itself, and typically moves a centre by 0.1 eV, or by 0.3 for an early metal's d and 0.7 for a metal's p."}, "notes": ["Our DFT code projects the states on free atoms' orbitals, made orthogonal by Löwdin's method, and our own script averages over energy, so counts and shares are approximate.", "A shell's centre is the mean energy of the middle 80% of its filled states, over all its element's atoms, and its marks are the means around their 10% and 90% points. Its count includes its share of the bonds, so a formally empty shell has one too.", "Energies are from the valence-band top, and states are counted down to −17 eV. A shell may have gaps between its marks, so its centre is a mean and needn't be a level. Weight in a distant band can pull a mark far out, and the centre too.", "The shares of the highest filled and the lowest empty state are means over any states that are degenerate with them. Those within 0.3 eV can differ, since a flatter band nearby can outweigh that state.", "These states are calculated without spin–orbit coupling, which would split Hg 5d, Rb 4p and Se 4p.", "The remaining notes are on the crystal's structure and ground state.", "The gap in r²SCAN+rVV10 is typically 20 to 30% too narrow, by our tests.", "With spin–orbit coupling a gap in r²SCAN+rVV10 is usually too narrow, so it needn't be nearer the real one than the gap without."], "caution": "Some of these results are doubtful; see the notes after them.", "structure": {"cell": {"a": 8.158}, "sites": [["Rb", "8c", 0.25, 0.25, 0.25], ["Hg", "4a", 0, 0, 0], ["Se", "4b", 0.5, 0.5, 0.5]], "relaxed_in": "r²SCAN+rVV10", "starting_structure": "a calculated one from the Alexandria database"}, "values": {"filled_shells": {"Rb 4p": {"electrons_per_atom": 6.0, "centre_eV": -10.94, "lower_mark_eV": -11.3, "upper_mark_eV": -10.6}, "Hg 5d": {"electrons_per_atom": 10.0, "centre_eV": -6.48, "lower_mark_eV": -6.5, "upper_mark_eV": -6.4}, "Se 4p": {"electrons_per_atom": 5.3, "centre_eV": -0.48, "lower_mark_eV": -0.9, "upper_mark_eV": -0.2}}, "shares_within_0.3_eV_of_the_valence_band_top_percent": {"Se 4p": 87, "the rest": 13}, "shares_within_0.3_eV_of_the_conduction_band_bottom_percent": {"Se 4p": 3, "the rest": 97}, "shares_of_the_highest_filled_state_percent": {"Se 4p": 81, "the rest": 18}, "shares_of_the_lowest_empty_state_percent": {"Se 4p": 2, "the rest": 98}}, "ground_state": {"method": "r²SCAN+rVV10", "program": "our DFT code", "energy_above_hull_meV_per_atom": 38, "magnetic_order": "none"}, "notes_on_the_results": {"notes": ["The highest energy at which Rb 4p holds most of the states is −10.68 eV, with no empty range between that and the next filled states.", "The rest of the states lies in shells that aren't named, such as most elements' outer s, or in no orbital, as between the atoms. At the conduction-band bottom it is so large that the named shells are a poor description. Most metals' empty p shells aren't projected on, so their neighbours' counts and shares take in part of that weight."]}, "run_times": {"this_property": ["Our DFT code, r²SCAN+rVV10 single point with density of states (4 atoms, 6×6×6 k-mesh, 12×12×12 k-mesh for the density of states): 26 s on 4 vCPUs (Intel Xeon)."]}}